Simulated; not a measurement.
{"formula": "ZnAl4", "space_group": "I4/m", "property": "electric field gradients and quadrupole couplings", "method": {"name": "r²SCAN", "program": "dft", "known_error": "In our tests on 74 crystals, 83 quadrupole couplings of various elements lay typically 10% from the measured ones, and within 25% four times in five, though small ones can be far off."}, "notes": ["The gradients are for atoms at rest. Vzz is the tensor's principal value of largest size. A coupling is the size of eQVzz/h, for the isotope's tabulated quadrupole moment Q (Stone, IAEA, INDC(NDS)-0833, 2021)."], "caution": "Some of these results are doubtful; see the notes after them.", "structure": {"cell": {"a": 6.303, "c": 3.967}, "sites": [["Zn", "2a", 0, 0, 0], ["Al", "8h", 0.2004, 0.3991, 0]], "relaxed_in": "r²SCAN", "starting_structure": "a calculated one from the Alexandria database"}, "values": {"sites": {"Zn": {"Vzz_1e21_V_per_m2": -0.33, "asymmetry": 0.0, "isotope": "67Zn", "quadrupole_coupling_size_MHz": 0.959, "highest_NQR_line_MHz": 0.288}, "Al": {"Vzz_1e21_V_per_m2": -0.39, "asymmetry": 1.0, "isotope": "27Al", "quadrupole_coupling_size_MHz": 1.38, "highest_NQR_line_MHz": 0.365}}}, "ground_state": {"method": "r²SCAN", "program": "dft", "energy_above_hull_meV_per_atom": 31, "magnetic_order": "none"}, "notes_on_the_results": {"notes": ["At Al, a coarser mesh of k-points changes the gradient by 5%.", "By Löwdin's projections, Al's p orbital along the axis of Vzz holds 0.73 electrons, and the two across it 0.77 each on average. These counts move charge from anions to cations, so they compare only between sites with like neighbours, and to about 0.03 electron. In our tests an imbalance of under 0.2 electron followed the gradient poorly.", "At Zn, a coarser mesh of k-points may change the gradient by up to a quarter, or by 0.04 × 10²¹ V/m² where it is small.", "Where the asymmetry is near 1, Vzz's sign and axis say little.", "The remaining notes are on the crystal's structure and ground state.", "Another structure of this formula, one from Alexandria in space group R-3m, lies 13 meV per atom below the crystal."]}, "run_times": {"this_property": ["r²SCAN single point with electric field gradients (5 atoms, 4,860 k-points): 12 s on 16 vCPUs (Intel Xeon).", "r²SCAN single point with electric field gradients (5 atoms, 2,592 k-points): 8 s on 4 vCPUs (AMD EPYC).", "r²SCAN single point (5 atoms, 1,215 k-points): 10 s on 4 vCPUs (Intel Xeon).", "Together these used 4.4 vCPU-minutes."]}}